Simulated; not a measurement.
{"formula": "Sc5AuZn4", "space_group": "P4/mmm", "property": "plasma frequency and Fermi velocity", "method": {"name": "r²SCAN", "program": "The DFT code and BoltzTraP2 26.3.1", "known_error": "In our tests on 28 metals, its plasma frequencies missed the measured ones by 13% in the median and were mostly too high, most of all in the magnets Fe and FeSn, at 1.7 and 2.6 times the measured."}, "notes": ["BoltzTraP2 interpolated the bands from 759 irreducible k-points. The sums over the Fermi surface are at 300 K, without spin–orbit coupling. The plasma frequency is Drude's, unscreened. All electrons are taken to have one mean free path λ, which isn't calculated. Correlations that make electrons heavier are left out."], "values": {"plasma_frequency_eV": 4.03, "rms_fermi_velocity_1e5_m_per_s": 4.06, "resistivity_times_mean_free_path_1e-16_ohm_m2": 13.2, "lowest_plasma_frequency_eV": 3.46, "highest_plasma_frequency_eV": 4.28, "resistivity_times_mean_free_path_along_best_axis_1e-16_ohm_m2": 11.7, "resistivity_times_mean_free_path_along_worst_axis_1e-16_ohm_m2": 17.6}, "structure": {"cell": {"a": 3.35, "c": 16.61}, "sites": [["Sc", "1a", 0, 0, 0], ["Sc", "2g", 0, 0, 0.1992], ["Sc", "2g", 0, 0, 0.398], ["Au", "1d", 0.5, 0.5, 0.5], ["Zn", "2h", 0.5, 0.5, 0.1002], ["Zn", "2h", 0.5, 0.5, 0.2962]], "relaxed_in": "r²SCAN", "starting_structure": "a calculated one from the Alexandria database"}, "ground_state": {"method": "r²SCAN", "program": "dft", "energy_above_hull_meV_per_atom": 3, "magnetic_order": "none"}, "notes_on_the_results": {"notes": ["The plasma frequency is 4.28 eV in the ab plane and 3.46 along c, with a root mean square of 4.03. On their own k-mesh, these sums have 0.70 states per eV and atom at the Fermi level.", "The resistivity times λ is 11.7 × 10⁻¹⁶ Ω m² in the ab plane and 17.6 along c, with a harmonic mean of 13.2."]}, "run_times": {"this_property": ["r²SCAN single point with band energies (10 atoms, 288 k-points, bands at 56 k-points): 20 s on 4 vCPUs (AMD EPYC).", "r²SCAN single point with band energies, 6 runs (10 atoms, 288 k-points): from 11 s (bands at 128 k-points) to 36 s (bands at 759 k-points) on 16 vCPUs (AMD EPYC), summing to 2.0 min.", "BoltzTraP2, band interpolation and Boltzmann transport, 4 runs (10 atoms, 9 bands): from 6 s (56 irreducible k-points) to 12 s (759 irreducible k-points) on 4 vCPUs (AMD EPYC), summing to 33 s.", "Together these used 36 vCPU-minutes."]}}